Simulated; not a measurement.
{"formula": "KMn2InCl8", "space_group": "C2/m", "property": "effective masses", "method": {"name": "r²SCAN+U+rVV10 without spin–orbit coupling or phonons, as the bare bands' conductivity masses, averaged over each edge's carriers at 300 K", "program": "The DFT code and BoltzTraP2 26.3.1"}, "notes": ["A carrier's mass is the harmonic mean over directions.", "The distance to the next band is the least at one k-point, among the states within 0.1 eV of the edge.", "The masses are averaged over magnetic domains.", "Spin–orbit coupling on its heavy atoms can change the masses markedly.", "The moments are held in their order, which a real crystal may have lost at 300 K. Another order, even of nearly the same energy, can halve or double a heavy mass.", "These masses can depend strongly on the U, and with the same U two codes differed by a quarter in one of our tests. Real carriers in such a crystal may hop as small polarons, which are left out.", "The remaining notes are on the crystal's structure and ground state.", "In our tests on five chlorides and bromides, the gap in r²SCAN with a U was up to 1.5 eV too narrow.", "r²SCAN+U+rVV10 can choose the wrong magnetic order, or give one to a crystal that really has none."], "caution": "Some of these results are doubtful; see the notes after them.", "values": {"electron_mass_mₑ": 0.75, "electron_masses_by_direction_mₑ": {"along b": 0.69, "normal to the bc plane": 0.72, "along c": 0.87}, "electron_density_of_states_mass_mₑ": 0.71, "effective_density_of_conduction_states_at_300_K_per_cm3": 1.5e+19, "distance_to_the_next_conduction_band_of_its_spin_eV": 0.4, "hole_mass_mₑ": 8.0, "hole_masses_by_direction_mₑ": {"at 18° from the normal to the ab plane": 4.7, "along b": 9.1, "at 18° from a": 19}, "hole_density_of_states_mass_mₑ": 6.6, "effective_density_of_valence_states_at_300_K_per_cm3": 4.3e+20, "distance_to_the_next_valence_band_of_its_spin_eV": 0.0}, "structure": {"cell": {"a": 9.421, "b": 7.968, "c": 8.599, "beta": 102.66}, "sites": [["K", "2a", 0, 0, 0], ["Mn", "4i", 0.4483, 0, 0.773], ["In", "2c", 0, 0, 0.5], ["Cl", "4i", 0.2682, 0, 0.514], ["Cl", "4i", 0.3249, 0, 0.9896], ["Cl", "8j", 0.0391, 0.2207, 0.7189]], "relaxed_in": "r²SCAN+U+rVV10 (U = 1.7 eV on Mn)", "starting_structure": "a calculated one from the Alexandria database"}, "ground_state": {"method": "r²SCAN+U+rVV10", "program": "dft", "energy_above_hull_meV_per_atom": 77, "magnetic_order": "antiferromagnetic"}, "notes_on_the_results": {"notes": ["The magnetic cell is twice as large as the crystal's primitive cell. That folds the bands, so the next band can be the same one, brought from another wavevector."], "on_the_method": {"known_error": "We have no test on magnets or on bands as narrow as its holes', whose masses depend strongly on the functional and the U, and whose real carriers often hop as small polarons."}}, "run_times": {"this_property": ["r²SCAN+U+rVV10 single point with band energies, 5 runs (24 atoms, 72 k-points, spin-polarised): from 32 s (bands at 50 k-points) to 76 s (bands at 320 k-points) on 16 vCPUs (AMD EPYC), summing to 4.8 min.", "BoltzTraP2, band interpolation and Boltzmann transport (24 atoms, 8 bands, 478 irreducible k-points): 5 s on 4 vCPUs (AMD EPYC).", "Together these used 77 vCPU-minutes."]}}